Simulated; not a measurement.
{"formula": "Rh2AsTe", "space_group": "P4mm", "property": "orbital make-up of the electronic states", "method": {"name": "r²SCAN+rVV10, with Löwdin's projections of the states", "program": "our DFT code", "known_error": "In our tests on 61 crystals, our DFT code and VASP agreed within 0.05 eV on a centre and 1 point on a share nine times in ten, but another choice of orbitals often changes a share by 10 to 60% of itself, and typically moves a centre by 0.1 eV, or by 0.3 for an early metal's d and 0.7 for a metal's p."}, "notes": ["Our DFT code projects the states on free atoms' orbitals, made orthogonal by Löwdin's method, and our own script averages over energy, so counts and shares are approximate.", "A shell's centre is the mean energy of the middle 80% of its filled states, over all its element's atoms, and its marks are the means around their 10% and 90% points. Its count includes its share of the bonds, so a formally empty shell has one too.", "Energies are from the Fermi level, and states are counted down to −12 eV, or −17 for As 4s, As 4p, Te 5s and Te 5p. A shell may have gaps between its marks, so its centre is a mean and needn't be a level. Weight in a distant band can pull a mark far out, and the centre too.", "Densities of states are of both spins, and are converged to about 5%, except beside narrow peaks and in dips. Those at the Fermi level are averaged over about 0.1 eV, so beside a steep edge they take in its tail.", "The rest of the states lies in shells that aren't named, such as most elements' outer s, or in no orbital, as between the atoms. Most metals' empty p shells aren't projected on, so their neighbours' counts and shares take in part of that weight.", "These states are calculated without spin–orbit coupling, which would split Te 5p."], "values": {"filled_shells": {"Rh 4d": {"electrons_per_atom": 8.2, "centre_eV": -3.32, "lower_mark_eV": -5.5, "upper_mark_eV": -1.6}, "As 4s": {"electrons_per_atom": 1.7, "centre_eV": -11.46, "lower_mark_eV": -12.4, "upper_mark_eV": -4.5}, "As 4p": {"electrons_per_atom": 3.3, "centre_eV": -4.04, "lower_mark_eV": -5.9, "upper_mark_eV": -1.4}, "Te 5s": {"electrons_per_atom": 1.8, "centre_eV": -12.4, "lower_mark_eV": -13.1, "upper_mark_eV": -6.9}, "Te 5p": {"electrons_per_atom": 3.9, "centre_eV": -4.36, "lower_mark_eV": -6.1, "upper_mark_eV": -1.4}}, "states_at_the_fermi_level_per_eV_per_atom": 0.32, "mean_states_per_eV_per_atom_in_ranges_from_the_fermi_level": {"−1.5 to 0 eV": 0.34, "−0.3 to 0 eV": 0.28, "0 to 0.3 eV": 0.49, "0 to 1.5 eV": 0.76}, "shares_at_the_fermi_level_percent": {"Rh 4d": 47, "Te 5p": 28, "As 4p": 19, "the rest": 6}, "states_at_the_fermi_level_per_eV_per_atom_of_its_element": {"Rh 4d": 0.3, "As 4s": 0.002, "As 4p": 0.24, "Te 5s": 0.004, "Te 5p": 0.35}}, "structure": {"cell": {"a": 3.968, "c": 5.529}, "sites": [["Rh", "2c", 0.5, 0, 0], ["As", "1a", 0, 0, 0.2456], ["Te", "1b", 0.5, 0.5, 0.7028]], "relaxed_in": "r²SCAN+rVV10", "starting_structure": "a calculated one from the Alexandria database"}, "ground_state": {"method": "r²SCAN+rVV10", "program": "our DFT code", "energy_above_hull_meV_per_atom": 149, "magnetic_order": "none"}, "notes_on_the_results": {"notes": ["Within 1.5 eV of the Fermi level the density of states, per eV and atom and averaged over about 0.1 eV, is highest (1.10) at +0.95 eV. Within 1.5 eV of the Fermi level it is lowest (0.26) at −0.40 eV."]}, "run_times": {"this_property": ["Our DFT code, r²SCAN+rVV10 single point with density of states (4 atoms, 567 k-points, 3,468-point k-mesh for the density of states): 57 s on 4 vCPUs (Intel Xeon)."]}}